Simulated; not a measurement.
{"series": "Ions by the loss of Cl from TaF₃₋ₙClₙ, in the gas", "what_changes": "the number of F ligands that Cl replaces, n", "about": "These values are gathered from the members' own records, and the series may have further members that aren't given here. A pair of members is compared in the methods that have both. The methods disagree on it if two put it in opposite orders, each by more than any stated margin, and it's otherwise too close to tell if one is within that margin. Signs are counted likewise. A percentage is null where the mean size is within the margin. Agreement between methods doesn't show that they're right.", "quantities": [{"quantity": "the threshold at 0 K of dissociative attachment, with the electron on what is lost, in eV", "methods_and_checks": ["A threshold is the least energy that an electron has to bring for the parts at rest, with no barrier or resonance calculated, and a negative one means that the step gives out energy. Single points in PySCF, in a triple-zeta basis with diffuse functions (quadruple zeta for CCSD(T)), on ωB97X-D3(BJ) structures, with a shared spin–orbit shift and, unless the value is vertical, zero-point energy. A member may never have been made. Each ion has the lowest form that any start reached. Other isomers weren't searched for, and may lie lower. Thresholds of attachment aren't checked against measurements."], "members": [{"member": "e⁻ + TaFCl2 → TaFCl + Cl⁻", "note": "The triplet of TaFCl2 lies too close to its singlet to be sure of its spin. In ωB97M-V, TaFCl2 is a mixture of spins (⟨S²⟩ is 0.29, against 0.00 for a pure singlet), and no energy is corrected for that. Its own record has more doubts.", "ωB97M-V": 1.44, "PBE0-D3(BJ)": 1.28, "r²SCAN-D4": 1.38, "B2GP-PLYP-D3(BJ)": 1.4, "CCSD(T)": 1.33}, {"member": "e⁻ + TaCl3 → TaCl2 + Cl⁻", "note": "The methods disagree on the spin of TaCl3: the triplet is lower in PBE0-D3(BJ), by up to 0.03 eV. The relaxed TaCl3 is taken as the singlet in every method. The methods disagree on the spin of TaCl2: the doublet is lower in ωB97M-V, by up to 0.03 eV. The relaxed TaCl2 is taken as the quartet in every method. Its own record has more doubts.", "ωB97M-V": 1.38, "PBE0-D3(BJ)": 1.23, "r²SCAN-D4": 1.34, "B2GP-PLYP-D3(BJ)": 1.36, "CCSD(T)": 1.27}], "agreement": {"margin": 0.05, "all methods": {"on_each_member's_sign": {"agree": 2, "disagree": 0}, "on_each_pair's_order": {"agree": 0, "disagree": 0, "too_close_to_tell": 1}}, "PBE0-D3(BJ) against ωB97M-V": {"on_each_member's_sign": {"agree": 2, "disagree": 0}, "on_each_pair's_order": {"agree": 0, "disagree": 0, "too_close_to_tell": 1}, "mean_difference": -0.155, "mean_absolute_difference_as_percent_of_the_mean_size": 11.0, "mean_absolute_difference_in_changes_between_members_as_percent_of_their_mean_size": 16.7}, "r²SCAN-D4 against ωB97M-V": {"on_each_member's_sign": {"agree": 2, "disagree": 0}, "on_each_pair's_order": {"agree": 0, "disagree": 0, "too_close_to_tell": 1}, "mean_difference": -0.05, "mean_absolute_difference_as_percent_of_the_mean_size": 3.5, "mean_absolute_difference_in_changes_between_members_as_percent_of_their_mean_size": 33.3}, "B2GP-PLYP-D3(BJ) against ωB97M-V": {"on_each_member's_sign": {"agree": 2, "disagree": 0}, "on_each_pair's_order": {"agree": 0, "disagree": 0, "too_close_to_tell": 1}, "mean_difference": -0.03, "mean_absolute_difference_as_percent_of_the_mean_size": 2.1, "mean_absolute_difference_in_changes_between_members_as_percent_of_their_mean_size": 33.3}, "CCSD(T) against ωB97M-V": {"on_each_member's_sign": {"agree": 2, "disagree": 0}, "on_each_pair's_order": {"agree": 1, "disagree": 0}, "mean_difference": -0.11, "mean_absolute_difference_as_percent_of_the_mean_size": 7.8, "mean_absolute_difference_in_changes_between_members_as_percent_of_their_mean_size": 0.0}}}, {"quantity": "the threshold at 0 K of dissociative ionisation, in eV", "methods_and_checks": ["A threshold is the least energy that an electron has to bring for the parts at rest, with no barrier or resonance calculated, and a negative one means that the step gives out energy. Single points in PySCF, in a triple-zeta basis with diffuse functions (quadruple zeta for CCSD(T)), on ωB97X-D3(BJ) structures, with a shared spin–orbit shift and, unless the value is vertical, zero-point energy. A member may never have been made. Each ion has the lowest form that any start reached. Other isomers weren't searched for, and may lie lower. The check that follows covers only the members that are marked as within it. On 16 measured thresholds of dissociative ionisation (of halomethanes, three hydrides and three carbonyls), ωB97M-V is off by a mean of 0.25 eV (2.1%), which passes the limit of 3% that was set beforehand, as do its trends."], "members": [{"member": "e⁻ + TaFCl2 → TaFCl⁺ + Cl + 2 e⁻", "note": "The triplet of TaFCl2 lies too close to its singlet to be sure of its spin. In ωB97M-V, TaFCl2 is a mixture of spins (⟨S²⟩ is 0.29, against 0.00 for a pure singlet), and no energy is corrected for that.", "ωB97M-V": 12.88, "PBE0-D3(BJ)": 12.71, "r²SCAN-D4": 12.8, "B2GP-PLYP-D3(BJ)": 12.78, "CCSD(T)": 12.81}, {"member": "e⁻ + TaCl3 → TaCl2⁺ + Cl + 2 e⁻", "note": "The methods disagree on the spin of TaCl3: the triplet is lower in PBE0-D3(BJ), by up to 0.03 eV. The relaxed TaCl3 is taken as the singlet in every method. In ωB97M-V, TaCl3 is a mixture of spins (⟨S²⟩ is 0.43, against 0.00 for a pure singlet), and no energy is corrected for that.", "ωB97M-V": 12.68, "PBE0-D3(BJ)": 12.51, "r²SCAN-D4": 12.61, "B2GP-PLYP-D3(BJ)": 12.58, "CCSD(T)": 12.61}], "agreement": {"margin": 0.05, "all methods": {"on_each_member's_sign": {"agree": 2, "disagree": 0}, "on_each_pair's_order": {"agree": 1, "disagree": 0}}, "PBE0-D3(BJ) against ωB97M-V": {"on_each_member's_sign": {"agree": 2, "disagree": 0}, "on_each_pair's_order": {"agree": 1, "disagree": 0}, "mean_difference": -0.17, "mean_absolute_difference_as_percent_of_the_mean_size": 1.3, "mean_absolute_difference_in_changes_between_members_as_percent_of_their_mean_size": 0.0}, "r²SCAN-D4 against ωB97M-V": {"on_each_member's_sign": {"agree": 2, "disagree": 0}, "on_each_pair's_order": {"agree": 1, "disagree": 0}, "mean_difference": -0.075, "mean_absolute_difference_as_percent_of_the_mean_size": 0.6, "mean_absolute_difference_in_changes_between_members_as_percent_of_their_mean_size": 5.0}, "B2GP-PLYP-D3(BJ) against ωB97M-V": {"on_each_member's_sign": {"agree": 2, "disagree": 0}, "on_each_pair's_order": {"agree": 1, "disagree": 0}, "mean_difference": -0.1, "mean_absolute_difference_as_percent_of_the_mean_size": 0.8, "mean_absolute_difference_in_changes_between_members_as_percent_of_their_mean_size": 0.0}, "CCSD(T) against ωB97M-V": {"on_each_member's_sign": {"agree": 2, "disagree": 0}, "on_each_pair's_order": {"agree": 1, "disagree": 0}, "mean_difference": -0.07, "mean_absolute_difference_as_percent_of_the_mean_size": 0.5, "mean_absolute_difference_in_changes_between_members_as_percent_of_their_mean_size": 0.0}}}, {"quantity": "the threshold at 0 K of dissociative attachment, with the electron on what remains, in eV", "methods_and_checks": ["A threshold is the least energy that an electron has to bring for the parts at rest, with no barrier or resonance calculated, and a negative one means that the step gives out energy. Single points in PySCF, in a triple-zeta basis with diffuse functions (quadruple zeta for CCSD(T)), on ωB97X-D3(BJ) structures, with a shared spin–orbit shift and, unless the value is vertical, zero-point energy. A member may never have been made. Each ion has the lowest form that any start reached. Other isomers weren't searched for, and may lie lower. Thresholds of attachment aren't checked against measurements."], "members": [{"member": "e⁻ + TaFCl2 → TaFCl⁻ + Cl", "note": "The methods disagree on the spin of TaFCl⁻: the singlet is lower in r²SCAN-D4, by up to 0.11 eV. The relaxed TaFCl⁻ is taken as the triplet in every method. The triplet of TaFCl2 lies too close to its singlet to be sure of its spin. Its own record has more doubts.", "ωB97M-V": 3.43, "PBE0-D3(BJ)": 3.52, "r²SCAN-D4": 3.82, "B2GP-PLYP-D3(BJ)": 3.44, "CCSD(T)": 3.31}, {"member": "e⁻ + TaCl3 → TaCl2⁻ + Cl", "note": "The methods disagree on the spin of TaCl3: the triplet is lower in PBE0-D3(BJ), by up to 0.03 eV. The relaxed TaCl3 is taken as the singlet in every method. The methods disagree on the spin of TaCl2⁻: the singlet is lower in r²SCAN-D4, by up to 0.10 eV. The relaxed TaCl2⁻ is taken as the triplet in every method. Its own record has more doubts.", "ωB97M-V": 3.26, "PBE0-D3(BJ)": 3.41, "r²SCAN-D4": 3.71, "B2GP-PLYP-D3(BJ)": 3.31, "CCSD(T)": 3.17}], "agreement": {"margin": 0.05, "all methods": {"on_each_member's_sign": {"agree": 2, "disagree": 0}, "on_each_pair's_order": {"agree": 1, "disagree": 0}}, "PBE0-D3(BJ) against ωB97M-V": {"on_each_member's_sign": {"agree": 2, "disagree": 0}, "on_each_pair's_order": {"agree": 1, "disagree": 0}, "mean_difference": 0.12, "mean_absolute_difference_as_percent_of_the_mean_size": 3.6, "mean_absolute_difference_in_changes_between_members_as_percent_of_their_mean_size": 35.3}, "r²SCAN-D4 against ωB97M-V": {"on_each_member's_sign": {"agree": 2, "disagree": 0}, "on_each_pair's_order": {"agree": 1, "disagree": 0}, "mean_difference": 0.42, "mean_absolute_difference_as_percent_of_the_mean_size": 12.6, "mean_absolute_difference_in_changes_between_members_as_percent_of_their_mean_size": 35.3}, "B2GP-PLYP-D3(BJ) against ωB97M-V": {"on_each_member's_sign": {"agree": 2, "disagree": 0}, "on_each_pair's_order": {"agree": 1, "disagree": 0}, "mean_difference": 0.03, "mean_absolute_difference_as_percent_of_the_mean_size": 0.9, "mean_absolute_difference_in_changes_between_members_as_percent_of_their_mean_size": 23.5}, "CCSD(T) against ωB97M-V": {"on_each_member's_sign": {"agree": 2, "disagree": 0}, "on_each_pair's_order": {"agree": 1, "disagree": 0}, "mean_difference": -0.105, "mean_absolute_difference_as_percent_of_the_mean_size": 3.1, "mean_absolute_difference_in_changes_between_members_as_percent_of_their_mean_size": 17.6}}}]}